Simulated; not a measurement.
{"formula": "Na4Tl3AgO8", "space_group": "C2/m", "property": "Bader charges", "method": {"name": "r²SCAN, with Bader's analysis of the density", "program": "our DFT code", "known_error": "In our tests on over 100 crystals, our DFT code's and VASP's mean charges of an element differed by 0.01 e in the median, and by about 0.3 e at most, in perchlorates, where our DFT code's match a calculation with all the electrons."}, "notes": ["Sites are numbered by element in the order of the structure's list, and are given only where an element's atoms differ by 0.05 e or more.", "A Bader charge is not an oxidation state: in a salt it's usually smaller, and in an alloy it also counts how the atoms share the space.", "Our own script averages the atoms' charges, and gives any maximum of the density on a bond between two like atoms of a non-metal or metalloid to those atoms.", "The values leave out spin–orbit coupling.", "The remaining notes are on the crystal's structure and ground state.", "In our tests on oxides and fluorides of Cu or Ag that is beyond divalent, the gap in r²SCAN was typically 45 to 65% narrower than HSE06's, which may itself be too wide."], "structure": {"cell": {"a": 11.907, "b": 6.516, "c": 6.558, "beta": 122.93}, "sites": [["Na", "2a", 0, 0, 0], ["Na", "2b", 0, 0.5, 0], ["Na", "4f", 0.25, 0.25, 0.5], ["Tl", "2c", 0, 0, 0.5], ["Tl", "4e", 0.25, 0.25, 0], ["Ag", "2d", 0, 0.5, 0.5], ["O", "4i", 0.2248, 0, 0.1976], ["O", "4i", 0.2339, 0, 0.7409], ["O", "8j", 0.0067, 0.2755, 0.7237]], "relaxed_in": "r²SCAN", "starting_structure": "a calculated one from the Alexandria database"}, "values": {"mean_charges_e": {"Na": 0.87, "Tl": 1.5, "Ag": 1.14, "O": -1.14}, "charges_of_unlike_sites_e": {"O1": -1.19, "O2": -1.19, "O3": -1.1}, "mean_basin_volumes_Å3": {"Na": 8.2, "Tl": 16.0, "Ag": 14.3, "O": 14.8}}, "ground_state": {"method": "r²SCAN", "program": "our DFT code", "energy_above_hull_meV_per_atom": 28, "magnetic_order": "none"}, "run_times": {"this_property": ["Our DFT code, r²SCAN single point with Bader charges (16 atoms, 200 k-points): 14 s on 16 vCPUs (Intel Xeon)."]}}